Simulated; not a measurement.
{"formula": "Eu2Cu(SO4)2(OH)4", "space_group": "P2_1/c", "property": "a calculation that gave no result", "of": {"calculation": "magnetocrystalline anisotropy", "settings": {"functional": "r2SCAN", "self-consistent": true}}, "method": {"name": "magnetocrystalline anisotropy, for the crystal as relaxed in r²SCAN+U (U = 3 eV on Cu)", "program": "dft"}, "notes": ["The remaining notes are on the crystal's structure and ground state.", "r²SCAN puts Eu's filled 4f levels too high, which narrows the gap of a compound of divalent Eu or closes it, and its volume can be 5% too small. It also binds trivalent Eu too weakly, by about 0.6 eV for each Eu atom beyond its usual error, in our test against measurement.", "Beside the open 4f shell of trivalent Ce, Eu or Yb, the gap in r²SCAN+U usually opens at the 4f levels, and was 4 to 8 times too narrow in our tests on five oxides.", "r²SCAN+U can choose the wrong magnetic order, or give one to a crystal that really has none."], "caution": "The crystal's structure or ground state is in some doubt; see the notes after the results.", "structure": {"cell": {"a": 6.371, "b": 6.805, "c": 10.823, "beta": 98.44}, "sites": [["Eu", "4e", 0.0745, 0.006, 0.321], ["Cu", "2a", 0, 0, 0], ["H", "4e", 0.2415, 0.7144, 0.6197], ["H", "4e", 0.274, 0.6155, 0.3905], ["S", "4e", 0.3602, 0.1722, 0.6299], ["O", "4e", 0.0989, 0.6817, 0.6329], ["O", "4e", 0.1243, 0.651, 0.3758], ["O", "4e", 0.2029, 0.0518, 0.5436], ["O", "4e", 0.2496, 0.1982, 0.7424], ["O", "4e", 0.4004, 0.1416, 0.0725], ["O", "4e", 0.4478, 0.5555, 0.8348]], "relaxed_in": "r²SCAN+U (U = 3 eV on Cu)", "starting_structure": "a measured one from the Crystallography Open Database"}, "ground_state": {"method": "r²SCAN+U", "program": "dft", "energy_above_hull_meV_per_atom": 0, "magnetic_order": "ferromagnetic", "kind_of_order_is_decided_in_this_method": false}, "notes_on_the_results": {"notes": ["The anisotropy is not settled, since the spins' response to spin–orbit coupling comes out unstable. An unstable response may be the method's fault, or the calculated collinear order may be no minimum.", "The remaining notes are on the crystal's structure and ground state.", "Its Eu has a moment of about 6 μB, which marks it as trivalent, or nearly so. The real trivalent ion has no moment in its ground state, since its orbital moment, which is left out here, cancels its spin. r²SCAN+U also puts its one empty majority-spin 4f level at or just above the Fermi level, which closes any real gap or makes it far too narrow.", "The magnetic order is undecided, since the lowest states are too close to rank with confidence."]}, "run_times": {"this_calculation": ["r²SCAN single point with force-theorem magnetic anisotropy, stopped by an error, 2 runs (42 atoms, 90 k-points, spin-polarised): 4.7 to 5.3 min each on 16 vCPUs (AMD EPYC).", "r²SCAN single point with force-theorem magnetic anisotropy, stopped by an error (42 atoms, 90 k-points, spin-polarised): 6.7 min on 32 vCPUs (AMD EPYC).", "Together these used 6.2 vCPU-hours."]}}